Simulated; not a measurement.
{"formula": "Ba3SrSi2O8", "space_group": "P-3m1", "property": "dielectric response", "method": {"name": "r²SCAN perturbation theory, at 0 K", "program": "dft", "known_error": "In our tests against measurements, in r²SCAN, electronic permittivities of main-group and closed-shell compounds were typically 4% too high (65 crystals)."}, "notes": ["The indices and the reflectance, at normal incidence, hold well below the gap and above the vibrations, and the polarisability is by Clausius and Mossotti's relation. A single permittivity is a mean over directions, and the single index and the reflectance follow from the mean electronic permittivity. The principal indices are listed lowest first, and the birefringence is their spread.", "Tensors have x along a and y in the plane of a and b, and a Born tensor is that of the atom at its site's listed position, with a row for each direction of the field. An element's sites are numbered in the structure's order.", "The listed frequencies are harmonic, at Γ and transverse, with each degenerate set given once, and a negative one is imaginary. Stability away from Γ wasn't calculated.", "The remaining notes are on the crystal's structure and ground state.", "The gap in r²SCAN is typically 20 to 30% too narrow, by our tests."], "caution": "Some of these results are doubtful; see the notes after them.", "structure": {"cell": {"a": 5.871, "c": 7.515}, "sites": [["Ba", "1a", 0, 0, 0], ["Ba", "2d", "1/3", "2/3", 0.3234], ["Sr", "1b", 0, 0, 0.5], ["Si", "2d", "1/3", "2/3", 0.7869], ["O", "2d", "1/3", "2/3", 1.0009], ["O", "6i", 0.1833, 0.8167, 0.7046]], "relaxed_in": "r²SCAN", "starting_structure": "a calculated one, made by putting other elements into a structure from the Materials Project or the Crystallography Open Database and relaxing it with the learned potential PET-OMat"}, "values": {"static_permittivity": null, "electronic_permittivity": 3.25, "ionic_permittivity": null, "refractive_index": 1.8, "principal_refractive_indices": [1.785, 1.785, 1.836], "birefringence": 0.051, "reflectance_below_the_gap": 0.082, "electronic_polarisability_Å3_per_formula_unit": 22.9, "static_permittivity_tensor": null, "electronic_permittivity_tensor": [[3.19, 0, 0], [0, 3.19, 0], [0, 0, 3.37]], "born_charges_e": [{"site": "Ba1", "mean": 2.69, "tensor": [[2.63, 0, 0], [0, 2.63, 0], [0, 0, 2.81]]}, {"site": "Ba2", "mean": 2.72, "tensor": [[2.55, 0, 0], [0, 2.55, 0], [0, 0, 3.05]]}, {"site": "Sr", "mean": 2.63, "tensor": [[2.53, 0, 0], [0, 2.53, 0], [0, 0, 2.83]]}, {"site": "Si", "mean": 3.03, "tensor": [[2.93, 0, 0], [0, 2.93, 0], [0, 0, 3.23]]}, {"site": "O1", "mean": -2.06, "tensor": [[-1.47, 0, 0], [0, -1.47, 0], [0, 0, -3.23]]}, {"site": "O2", "mean": -2.12, "tensor": [[-2.36, 0.28, -0.31], [0.28, -2.03, 0.18], [-0.28, 0.16, -1.96]]}], "infrared_active_frequencies_cm-1": [-51, 102, 109, 110, 153, 189, 231, 335, 489, 494, 850, 864, 974], "permittivity_that_each_adds": null, "other_optical_frequencies_cm-1": [75, 85, 102, 106, 106, 180, 241, 344, 500, 532, 867, 868, 969], "highest_polar_longitudinal_frequency_cm-1": 1054}, "ground_state": {"method": "r²SCAN", "program": "dft", "energy_above_hull_meV_per_atom": 43, "magnetic_order": "none"}, "notes_on_the_results": {"notes": ["The static permittivity is too unsure to count as a result. A vibration at Γ is imaginary, at 51i cm⁻¹, so in r²SCAN the crystal would distort, unless zero-point motion or heat holds it. The ions' response holds only at a minimum. Moving the atoms along the vibration at 51i cm⁻¹ would lower the space group to Cm or C2, or further, depending on how its components are combined. From the electrons and the real vibrations alone, the static permittivity would be 15.5 in the plane of a and b and 11.7 along c, with a mean of 14.3. That leaves out a polar vibration that came out imaginary or at zero, so a real crystal's value may be far higher for a field along that vibration's dipole.", "The lowest optical vibration's kinetic energy is 48% O and 47% Ba, and the highest one's 61% O and 39% Si.", "By site, the lowest vibration's kinetic energy is 45% Ba1, 36% O1 and 13% O2.", "The structure's symmetry forbids piezoelectricity."]}, "run_times": {"this_property": ["r²SCAN DFPT Γ-point phonons, permittivity and Born charges with their ground state (14 atoms, 48 k-points, further k-points of its own for the field's response): 19 s on 16 vCPUs (AMD EPYC)."]}}